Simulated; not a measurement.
{"formula": "Pd8Al", "space_group": "I4/mmm", "property": "Bader charges", "method": {"name": "r²SCAN, with Bader's analysis of the density", "program": "our DFT code", "known_error": "In our tests on over 100 crystals, our DFT code's and VASP's mean charges of an element differed by 0.01 e in the median, and by about 0.3 e at most, in perchlorates, where our DFT code's match a calculation with all the electrons."}, "notes": ["Sites are numbered by element in the order of the structure's list, and are given only where an element's atoms differ by 0.05 e or more.", "A Bader charge is not an oxidation state: in a salt it's usually smaller, and in an alloy it also counts how the atoms share the space.", "Our own script averages the atoms' charges, and gives any maximum of the density on a bond between two like atoms of a non-metal or metalloid to those atoms.", "Electrons between the atoms, as in an electride, count as an atom's unless the density has a maximum there."], "values": {"mean_charges_e": {"Pd": -0.24, "Al": 1.88}, "charges_of_unlike_sites_e": {"Pd1": -0.3, "Pd2": -0.17}, "mean_basin_volumes_Å3": {"Pd": 15.7, "Al": 6.6}}, "structure": {"cell": {"a": 8.271, "c": 3.871}, "sites": [["Pd", "8h", 0.3367, 0.3367, 0], ["Pd", "8i", 0.3298, 0, 0], ["Al", "2a", 0, 0, 0]], "relaxed_in": "r²SCAN", "starting_structure": "a calculated one from the Alexandria database"}, "ground_state": {"method": "r²SCAN", "program": "our DFT code", "energy_above_hull_meV_per_atom": 7, "magnetic_order": "none"}, "run_times": {"this_property": ["Our DFT code, r²SCAN single point with Bader charges (9 atoms, 648 k-points): 25 s on 4 vCPUs (AMD EPYC)."]}}